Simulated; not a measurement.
{"material": "amorphous Al₂SiO₅", "nominal_atomic_percent": {"Al": 25.0, "O": 62.5, "Si": 12.5}, "how_its_cells_were_made": "The learned potential PET-MAD-S 1.6 cooled 6 melts of about 96 atoms (starting temperature 3400 to 4400 K) at 76 to 96 K/ps, with its pressure corrected to DFT's, to 45% of their starting temperature, and then to 300 K in a few ps. VASP, in r²SCAN+rVV10 without spin, then relaxed each glass's atoms and volume at 0 K. Springs kept the hot anions from pairing. So fast a quench leaves more disorder than a real glass has, and the composition may really crystallise or unmix.", "cell": "Number 4 of 6. One cell's values scatter about the glass's.", "atoms_in_the_cell": {"Al": 24, "O": 60, "Si": 12}, "structure": {"method": "A learned potential's quench, last relaxed in r²SCAN+rVV10 by our DFT code.", "cubic_cell_side_angstrom": 10.351, "positions_angstrom": {"Al": [[0.14, 6.76, 10.19], [0.71, 3.19, 5.88], [2.83, 5.74, 0.03], [4.51, 9.07, 6.56], [7.32, 8.77, 7.48], [1.32, 2.28, 8.37], [10.32, 3.7, 3.35], [8.54, 4.95, 9.77], [8.67, 6.28, 2.43], [6.52, 1.21, 6.03], [3.46, 10.27, 9.36], [6.22, 10.33, 0.84], [1.3, 6.2, 5.16], [6.94, 2.64, 10.09], [5.17, 3.56, 5.02], [2.95, 4.98, 3.04], [7.07, 4.86, 3.67], [3.74, 5.9, 7.34], [8.99, 0.91, 4.79], [3.91, 2.4, 10.34], [6.46, 1.65, 2.95], [1.59, 3.24, 1.05], [4.59, 6.85, 4.71], [0.52, 5.52, 7.76]], "O": [[0.0, 1.2, 7.99], [9.27, 5.84, 0.8], [2.09, 2.24, 6.54], [3.2, 10.22, 6.65], [2.25, 9.5, 10.28], [4.78, 0.58, 0.01], [4.9, 4.59, 7.1], [1.02, 4.44, 4.69], [6.64, 3.05, 6.35], [1.44, 4.49, 2.27], [9.44, 5.97, 8.73], [8.32, 0.93, 6.44], [4.04, 6.34, 9.07], [7.12, 4.31, 8.85], [0.97, 9.3, 2.25], [4.33, 8.89, 8.57], [6.11, 9.64, 2.44], [6.8, 5.73, 2.0], [10.01, 8.4, 10.14], [7.48, 5.47, 6.6], [4.02, 5.56, 1.64], [5.2, 7.37, 3.06], [2.88, 1.59, 9.03], [7.6, 1.65, 8.77], [0.03, 2.44, 2.02], [4.78, 1.18, 3.02], [7.26, 0.99, 4.35], [1.41, 5.89, 9.3], [9.94, 2.43, 4.73], [4.45, 7.26, 6.45], [6.49, 7.54, 8.43], [3.66, 3.48, 3.76], [8.2, 8.02, 6.24], [5.51, 5.3, 4.6], [5.35, 7.5, 0.48], [1.9, 7.11, 0.97], [8.61, 9.68, 8.41], [6.1, 9.93, 6.79], [8.82, 4.53, 3.05], [2.82, 3.95, 10.31], [10.02, 6.07, 6.16], [3.49, 9.03, 2.18], [0.71, 7.55, 4.26], [2.08, 5.9, 6.79], [9.16, 7.92, 2.51], [9.42, 0.59, 0.27], [9.79, 9.91, 4.23], [2.53, 1.18, 4.26], [8.57, 3.29, 0.22], [4.67, 1.85, 5.69], [2.98, 6.2, 4.28], [7.97, 6.34, 4.28], [7.38, 9.26, 0.17], [5.37, 3.23, 0.02], [0.62, 2.65, 10.04], [4.57, 8.92, 4.69], [2.83, 2.07, 1.62], [6.36, 3.26, 3.64], [0.5, 3.75, 7.55], [7.02, 1.52, 1.28]], "Si": [[5.38, 6.46, 1.72], [9.69, 2.13, 0.58], [5.12, 7.6, 9.22], [2.12, 8.73, 1.32], [6.55, 4.38, 7.31], [8.47, 6.51, 5.83], [10.31, 8.66, 3.37], [8.89, 9.48, 10.09], [3.12, 1.22, 5.8], [4.8, 9.03, 3.09], [8.8, 0.93, 7.98], [3.41, 1.94, 3.13]]}}, "density": {"method": "The volume that VASP's r²SCAN+rVV10 gave after the learned potential's quench.", "known_error": "It was 4% from the measured density (root mean square) in 45 oxide glasses and dense films.", "g_per_cm3": 2.91}, "thermal_conductivity": {"method": "Calculated by the harmonic theory of Allen and Feldman, in r²SCAN+rVV10 without spin, by our plane-wave PAW DFT code. That relaxed the cell's atoms again at its volume, to 0.003 eV/Å, and found its force constants by perturbation theory, at 500 eV and Γ. They were interpolated to 4×4×4 wavevectors, with the long-ranged forces of the Born charges. A mode's diffusivity sums its couplings to the others by the heat flux, and we gave that sum's delta function a Gaussian's standard deviation of 1.6 meV, which is four spacings of the lower half of the modes. The modes have Bose–Einstein statistics, and the structure is frozen at every temperature. Anharmonicity, the long free paths of sound waves, any electrons' heat and a film's interfaces are left out.", "known_error": "It usually reads low, and it failed its check on films. For about 55 bulk oxide glasses at room temperature, it gave a median 0.8 of the measured value, and 0.65 to 1.1 for eight in ten. About a quarter of those were measured as diffusivities, which we multiplied by our own heat capacities. For 19 oxide and nitride films the median was 0.8 too, but that range was 0.5 to 1.6, and it predicted the changes between one laboratory's films no better than assuming none. In–Zn and In–Ga–Zn oxides read 0.45 to 0.75, and no oxide of Hf or Zr could be checked. Other temperatures are nearly unchecked, and the cold values can be much lower still, as Si₃N₄'s was at 100 K.", "cautions": ["Some of these results are doubtful; see the notes after them."], "at_300_k_w_per_m_k": 1.27, "along_x_y_and_z_at_300_k_w_per_m_k": [1.23, 1.28, 1.31], "by_temperature_w_per_m_k": {"100 K": 0.518, "150 K": 0.798, "200 K": 1.01, "250 K": 1.16, "300 K": 1.27, "400 K": 1.42, "500 K": 1.51, "600 K": 1.57}, "notes_on_the_results": {"cautions": ["In this cell, halving or doubling the Gaussian changes the value at 100 K by 10%."]}}, "dielectric_response": {"method": "Perturbation theory in r²SCAN+rVV10 by our DFT code, on a shifted 2×2×2 mesh, with the ions' part from the harmonic modes at Γ. One soft mode can dominate that part in a cell.", "known_error": "These weren't themselves checked against measurements. In 356 oxide cells both constants were a median 2% above those of a method in VASP, whose static constant erred by about 25% against measured oxides. That one was 1.6 to 1.8 times too high for five of nine films with much La or Zr, and only 0.4 to 0.6 of the four highest measured constants, those of Nb₂O₅, SrTa₂O₆, LaLuO₃ and a bismuth borate.", "electronic_dielectric_constant": 2.63, "static_dielectric_constant": 6.94, "mean_born_charges_e": {"Al": 2.78, "O": -1.76, "Si": 3.25}}, "run_times": ["r²SCAN+rVV10 relaxation, perturbation theory with a field and Allen–Feldman sums in our DFT code (96 atoms): 310 s on 16 vCPUs (AMD EPYC)."]}